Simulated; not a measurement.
{"material": "Rh₂Ge on AlP(001)", "family": "semiconductors under one contact", "design": {"semiconductor": "AlP", "face": "(001)", "contact": "Rh2Ge"}, "name": "Rh₂Ge on AlP(001)", "semiconductor": "AlP", "semiconductor_face": "(001)", "contact": "Rh2Ge", "contact_structure": "Co₂Si type", "contact_space_group": "Pnma", "spin": "none, so any magnetic order is left out", "terminating_element": null, "segregated_element": null, "method": "Periodic cells of alternating semiconductor and contact, each with two interfaces and its own orientation of the contact, which takes the strain. The learned potential PET-MAD chose each cell's endings and arrangement. Our DFT code then relaxed all but the semiconductor's middle in r²SCAN (PAW, 480 eV). A barrier joins r²SCAN's Fermi level to the bulk's HSE06 band edges through the electrostatic potential in that middle, with spin–orbit coupling in the valence edge. It and the interface energy are means of the cell's two interfaces. The interface energy is against the bulk semiconductor and the strained contact, whose strain energy is the learned potential's, at the chemical potentials given, which are in the middle of any range that is left free, and against the pure element for any added atoms. That with no reservoir has each cell at the potentials that favour it least, of those that the two crystals allow. A relaxation has settled once its forces are under 0.12 eV/Å and the next step promises under 0.03 eV, or once they are under 0.35 eV/Å and two steps have gained under 0.03 eV.", "check_against_measurements": {"summary": "The calculated electron barriers were compared with 84 published values, for cleanly laid metals and a few silicides on 16 semiconductors, and their difference between two semiconductors under one contact was 0.42 eV off (root mean square), or 0.38 eV without two partly finished cases. Diamond, SiC, GaN and ZnO were then set aside, as their barriers had been 0.6 to 1.2 eV off in separate checks of changing the contact, and on the other eleven it was 0.30 eV off, against 0.58 eV for predicting none, with barriers that were 0.16 eV too low on average, and nearly 0.4 eV on ZnS, ZnTe and CdTe. The difference between two contacts on one III–V crystal was worse than predicting none, and so was that between two nitrides or other such compounds on Si or Ge. On Ge, counting a later comparison, six of the seven contacts that were calculated under 0.35 eV measure 0.49 to 0.60. The ordered alloys, InAs, GaSb, AlSb, AlP, BP, BAs, BeTe, CdSe, the polar faces of CdS, compound contacts on any of these but Si and Ge, hole barriers, interface energies and the effect of changing the face are unchecked.", "properties": {"electron barrier": {"bar": "missed, with an error in a change of 0.42 eV, against a bar of 0.40 and 1.50 for predicting no change, once two partly finished cases are counted", "least_change_taken_as_resolved": "0.45 eV"}}, "failed": {"a barrier's change between two contacts on one III–V crystal": "an error in a change of 0.22 eV, against a bar of 0.40 and 0.17 for predicting no change", "a barrier's change between two nitrides or other such compounds on Si or Ge": "an error in a change of 0.36 eV, against a bar of 0.40 and 0.26 for predicting no change"}}, "notes": ["every interface is clean and at 0 K; the search lets the outer 3 to 4 Å of each crystal mix, which for a reactive metal can take up most or all of the contact, as that may be only 11 Å thick", "the search is short and can miss the lowest arrangement, and the barriers have no image lowering or band bending", "the k-mesh is shifted to leave out the zone's centre, so states at a band's very edge aren't sampled; a negative barrier means that the Fermi level lies in the band, and its size is rough", "VASP supplied the band edges' small steps from the k-mesh to the true extrema, and the spin–orbit shift"], "caution": "Some of these results are doubtful; see the notes after them.", "electron_barrier_eV": 0.83, "hole_barrier_eV": 1.43, "hse06_band_gap_eV": 2.26, "interface_energy_J_per_m2": 0.68, "interface_energy_with_no_reservoir_J_per_m2": 1.15, "values_are": "means over the cells", "cells_without_a_result": 0, "barrier_standard_error_eV": 0.15, "barrier_standard_error_is": "from the difference between a cell's two interfaces", "chemical_potentials_against_the_elements_eV": {"Al": -0.75, "P": -0.75, "Rh": -0.35, "Ge": -0.7}, "cells": [{"contact_face": "(001)", "contact_strains_percent": [2.4, -0.3], "area_angstrom2": 89.8, "formula": "Al53Ge39P47Rh81", "electron_barrier_eV": 0.89, "hole_barrier_eV": 1.37, "interface_energy_J_per_m2": 0.64, "rough_electron_barriers_at_the_semiconductors_upper_and_lower_faces_from_the_field_in_its_middle_eV": [1.03, 0.75], "depth_of_the_deepest_atom_whose_bonding_differs_from_the_bulks_angstrom": 4.1, "k_mesh": [6, 2, 1], "largest_force_eV_per_angstrom": 0.076, "relaxation_settled": true, "thickest_mixed_layer_angstrom": 1.1, "contact_atoms": 120, "contact_atoms_over_3.6_angstrom_from_the_semiconductors": 79, "structure_from_the_learned_potential": {"lattice_angstrom": [[3.869, 3.869, 0.0], [-11.608, 11.608, 0.0], [1.376, -1.331, 41.01]], "species": ["Rh", "Rh", "Rh", "Rh", "Ge", "Ge", "Ge", "Ge", "Rh", "Rh", "Rh", "Rh", "Rh", "Ge", "Rh", "Ge", "Ge", "Rh", "Rh", "Al", "Rh", "Rh", "Rh", "Al", "Al", "Al", "Rh", "Al", "P", "P", "P", "P", "P", "P", "Al", "Al", "Al", "Al", "Al", "Al", "P", "P", "P", "P", "P", "P", "Al", "Al", "Al", "Al", "Al", "Al", "P", "P", "P", "P", "P", "P", "Al", "Al", "Al", "Al", "Al", "Al", "P", "P", "P", "P", "P", "P", "Al", "Al", "Al", "Al", "Al", "Al", "P", "P", "P", "P", "P", "P", "Al", "Al", "Al", "Al", "Al", "Al", "P", "P", "P", "P", "P", "P", "Al", "Al", "Al", "Al", "Al", "Al", "P", "P", "P", "P", "P", "P", "Al", "Al", "Al", "Al", "Al", "Al", "P", "P", "P", "P", "P", "Rh", "Al", "Al", "Al", "Al", "Al", "Al", "Rh", "Rh", "Rh", "Rh", "Rh", "Ge", "Ge", "Rh", "Ge", "Rh", "Ge", "Rh", "Rh", "Rh", "Rh", "Rh", "Ge", "Ge", "Ge", "Ge", "Rh", "Rh", "Rh", "Rh", "Rh", "Rh", "Rh", "Rh", "Ge", "Ge", "Ge", "Ge", "Rh", "Rh", "Rh", "Rh", "Rh", "Rh", "Rh", "Rh", "Ge", "Ge", "Ge", "Ge", "Rh", "Rh", "Rh", "Rh", "Rh", "Rh", "Rh", "Rh", "Ge", "Ge", "Ge", "Ge", "Rh", "Rh", "Rh", "Rh", "Rh", "Rh", "Rh", "Rh", "Ge", "Ge", "Ge", "Ge", "Rh", "Rh", "Rh", "Rh", "Rh", "Rh", "Rh", "Rh", "Ge", "Ge", "Ge", "Ge", "Rh", "Rh", "Rh", "Rh", "Rh", "Rh", "Rh", "Rh", "Ge", "Ge", "Ge", "Ge", "Rh", "Rh", "Rh", "Rh"], "cartesian_positions_angstrom": [[0.848, 2.687, -15.394], [-4.952, 8.505, -14.959], [-2.045, 5.63, -15.04], [-7.909, 11.365, -14.977], [0.326, 5.137, -14.492], [-8.319, 13.735, -14.418], [-2.575, 7.944, -14.248], [-5.613, 10.898, -14.167], [-1.811, 2.974, -14.083], [-10.502, 11.62, -13.933], [-4.653, 5.698, -13.848], [-7.762, 8.777, -13.89], [2.138, 3.993, -13.259], [0.3, 2.158, -13.197], [-3.529, 9.952, -12.796], [-5.708, 7.776, -12.795], [-2.564, 4.968, -12.726], [-0.582, 6.674, -12.642], [-6.774, 12.814, -12.629], [-8.559, 10.856, -12.511], [-3.498, 7.387, -11.78], [-0.46, 4.018, -11.743], [-6.14, 10.03, -11.806], [1.769, 5.898, -11.767], [-4.617, 11.914, -11.608], [-1.409, 8.719, -11.594], [-9.568, 13.152, -11.55], [-11.522, 11.555, -11.567], [-3.821, 9.365, -10.512], [-7.494, 13.43, -10.422], [-0.15, 5.868, -10.364], [-0.012, 2.188, -10.291], [-7.788, 9.658, -10.146], [-3.935, 5.895, -10.04], [-5.76, 9.632, -8.992], [-9.584, 13.484, -9.003], [1.884, 5.819, -8.914], [-2.039, 9.734, -8.838], [-1.967, 5.795, -8.817], [-5.812, 13.564, -8.803], [1.968, 3.836, -7.619], [-5.772, 11.559, -7.56], [-5.837, 7.787, -7.502], [-9.684, 11.649, -7.513], [-1.956, 7.764, -7.51], [-1.922, 3.846, -7.503], [-3.886, 11.616, -6.138], [-7.717, 11.598, -6.165], [-3.881, 3.876, -6.144], [-3.887, 7.734, -6.144], [-0.013, 0.012, -6.156], [0.039, 3.856, -6.169], [-7.738, 9.673, -4.788], [-7.738, 13.542, -4.788], [-3.869, 5.804, -4.788], [-3.869, 9.673, -4.788], [0.0, 1.935, -4.788], [0.0, 5.804, -4.788], [-1.935, 9.673, -3.42], [-5.804, 9.673, -3.42], [1.935, 5.804, -3.42], [-1.935, 5.804, -3.42], [-5.804, 13.542, -3.42], [-9.673, 13.542, -3.42], [-5.804, 7.738, -2.052], [-5.804, 11.608, -2.052], [-1.935, 3.869, -2.052], [-1.935, 7.738, -2.052], [-9.673, 11.608, -2.052], [1.935, 3.869, -2.052], [-3.869, 3.869, -0.684], [-3.869, 7.738, -0.684], [0.0, 0.0, -0.684], [0.0, 3.869, -0.684], [-7.738, 7.738, -0.684], [-7.738, 11.608, -0.684], [-3.869, 5.804, 0.684], [-3.869, 9.673, 0.684], [0.0, 1.935, 0.684], [0.0, 5.804, 0.684], [-7.738, 9.673, 0.684], [-7.738, 13.542, 0.684], [1.935, 5.804, 2.052], [-1.935, 5.804, 2.052], [-5.804, 13.542, 2.052], [1.935, 1.935, 2.052], [-5.804, 5.804, 2.052], [-5.804, 9.673, 2.052], [-1.935, 3.869, 3.42], [-1.935, 7.738, 3.42], [-9.673, 11.608, 3.42], [1.935, 3.869, 3.42], [-5.804, 7.738, 3.42], [-5.804, 11.608, 3.42], [0.0, 0.0, 4.788], [0.0, 3.869, 4.788], [-7.738, 7.738, 4.788], [-7.738, 11.608, 4.788], [-3.869, 3.869, 4.788], [-3.869, 7.738, 4.788], [-0.0, 1.958, 6.138], [0.027, 5.802, 6.169], [-7.67, 9.642, 6.207], [-7.774, 13.554, 6.138], [-3.898, 5.799, 6.185], [-3.88, 9.668, 6.152], [-5.823, 13.497, 7.432], [-1.921, 5.784, 7.505], [1.945, 2.369, 7.54], [-1.988, 9.655, 7.562], [1.943, 5.601, 7.583], [-5.718, 9.489, 7.63], [-9.916, 11.736, 8.592], [-5.795, 11.528, 8.779], [-2.121, 7.7, 8.82], [-1.865, 3.854, 8.878], [-5.601, 7.571, 9.2], [1.948, 3.975, 9.46], [0.012, 2.25, 9.569], [-7.987, 11.237, 9.692], [-7.482, 14.902, 10.448], [1.047, 6.192, 10.457], [-5.105, 5.224, 10.451], [-8.267, 8.351, 10.536], [-3.664, 7.302, 10.555], [-9.384, 12.951, 10.79], [-0.698, 4.288, 10.894], [-6.467, 10.052, 11.051], [-6.26, 7.292, 11.508], [-1.475, 6.48, 11.678], [-4.124, 9.465, 11.648], [-0.587, 1.504, 11.82], [1.527, 3.61, 11.835], [-9.225, 10.312, 11.864], [-7.052, 12.397, 11.869], [-3.331, 4.478, 11.926], [-2.169, 8.525, 12.823], [-4.993, 11.482, 12.95], [-8.061, 14.336, 12.984], [0.617, 5.655, 12.987], [-4.366, 6.411, 13.232], [-10.181, 12.209, 13.23], [-7.194, 9.312, 13.274], [-1.46, 3.466, 13.285], [-4.838, 8.753, 13.895], [0.866, 2.926, 14.015], [-1.994, 5.9, 14.028], [-7.779, 11.664, 14.043], [-1.055, 1.034, 14.689], [-3.913, 3.965, 14.679], [-6.746, 6.83, 14.615], [-9.697, 9.74, 14.686], [0.465, 5.455, 15.49], [-2.401, 8.355, 15.413], [-5.272, 11.237, 15.452], [-8.214, 14.131, 15.481], [-1.272, 3.718, 15.715], [-4.14, 6.619, 15.702], [-7.013, 9.492, 15.699], [-9.967, 12.391, 15.684], [1.46, 3.516, 16.753], [-1.437, 6.455, 16.768], [-4.305, 9.324, 16.728], [-7.203, 12.213, 16.758], [-0.275, 1.783, 16.955], [-3.175, 4.711, 16.997], [-6.049, 7.584, 16.984], [-8.946, 10.481, 16.964], [1.209, 6.183, 17.761], [-1.685, 9.083, 17.758], [-4.554, 11.954, 17.751], [-7.476, 14.87, 17.741], [-0.728, 4.258, 18.447], [-3.615, 7.149, 18.465], [-6.488, 10.02, 18.449], [-9.402, 12.936, 18.403], [1.669, 3.738, 19.192], [-1.241, 6.643, 19.229], [-4.115, 9.52, 19.211], [-7.005, 12.408, 19.204], [-0.468, 1.599, 19.399], [-3.371, 4.506, 19.458], [-6.247, 7.386, 19.464], [-9.138, 10.264, 19.412], [0.67, 5.655, 20.509], [-2.22, 8.548, 20.544], [-5.093, 11.416, 20.524], [-8.017, 14.328, 20.471], [-1.456, 3.515, 20.734], [-4.347, 6.411, 20.784], [-7.23, 9.288, 20.761], [-10.147, 12.196, 20.626], [0.926, 2.991, 21.444], [-1.972, 5.908, 21.53], [-4.848, 8.787, 21.549], [-7.746, 11.659, 21.465], [-1.011, 1.075, 22.124], [-3.908, 3.986, 22.227], [-6.777, 6.845, 22.248], [-9.663, 9.72, 22.163], [0.456, 5.49, 22.96], [-2.415, 8.357, 23.03], [-5.27, 11.194, 22.993], [-8.217, 14.116, 22.89], [-1.268, 3.729, 23.194], [-4.157, 6.611, 23.268], [-7.034, 9.464, 23.241], [-9.97, 12.367, 23.037], [1.463, 3.547, 24.122], [-1.438, 6.448, 24.296], [-4.306, 9.321, 24.358], [-7.208, 12.192, 24.166], [-0.259, 1.788, 24.395], [-3.169, 4.695, 24.558], [-6.068, 7.578, 24.582], [-8.956, 10.468, 24.479], [1.241, 6.183, 25.276], [-1.626, 9.088, 25.408], [-4.616, 11.982, 25.359], [-7.448, 14.889, 25.124]]}, "structure_relaxed_in_r2scan": {"lattice_angstrom": [[3.869, 3.869, 0.0], [-11.608, 11.608, 0.0], [1.364, -1.334, 41.042]], "species": ["Rh", "Rh", "Rh", "Rh", "Ge", "Ge", "Ge", "Ge", "Rh", "Rh", "Rh", "Rh", "Rh", "Ge", "Rh", "Ge", "Ge", "Rh", "Rh", "Al", "Rh", "Rh", "Rh", "Al", "Al", "Al", "Rh", "Al", "P", "P", "P", "P", "P", "P", "Al", "Al", "Al", "Al", "Al", "Al", "P", "P", "P", "P", "P", "P", "Al", "Al", "Al", "Al", "Al", "Al", "P", "P", "P", "P", "P", "P", "Al", "Al", "Al", "Al", "Al", "Al", "P", "P", "P", "P", "P", "P", "Al", "Al", "Al", "Al", "Al", "Al", "P", "P", "P", "P", "P", "P", "Al", "Al", "Al", "Al", "Al", "Al", "P", "P", "P", "P", "P", "P", "Al", "Al", "Al", "Al", "Al", "Al", "P", "P", "P", "P", "P", "P", "Al", "Al", "Al", "Al", "Al", "Al", "P", "P", "P", "P", "P", "Rh", "Al", "Al", "Al", "Al", "Al", "Al", "Rh", "Rh", "Rh", "Rh", "Rh", "Ge", "Ge", "Rh", "Ge", "Rh", "Ge", "Rh", "Rh", "Rh", "Rh", "Rh", "Ge", "Ge", "Ge", "Ge", "Rh", "Rh", "Rh", "Rh", "Rh", "Rh", "Rh", "Rh", "Ge", "Ge", "Ge", "Ge", "Rh", "Rh", "Rh", "Rh", "Rh", "Rh", "Rh", "Rh", "Ge", "Ge", "Ge", "Ge", "Rh", "Rh", "Rh", "Rh", "Rh", "Rh", "Rh", "Rh", "Ge", "Ge", "Ge", "Ge", "Rh", "Rh", "Rh", "Rh", "Rh", "Rh", "Rh", "Rh", "Ge", "Ge", "Ge", "Ge", "Rh", "Rh", "Rh", "Rh", "Rh", "Rh", "Rh", "Rh", "Ge", "Ge", "Ge", "Ge", "Rh", "Rh", "Rh", "Rh", "Rh", "Rh", "Rh", "Rh", "Ge", "Ge", "Ge", "Ge", "Rh", "Rh", "Rh", "Rh"], "cartesian_positions_angstrom": [[0.855, 2.692, -15.378], [-4.961, 8.524, -14.954], [-2.028, 5.648, -14.982], [-7.896, 11.366, -14.973], [0.35, 5.139, -14.516], [-8.298, 13.753, -14.456], [-2.59, 7.958, -14.257], [-5.616, 10.893, -14.188], [-1.783, 2.984, -14.1], [-10.48, 11.625, -13.952], [-4.672, 5.734, -13.89], [-7.767, 8.751, -13.922], [2.174, 4.008, -13.273], [0.333, 2.162, -13.185], [-3.538, 9.942, -12.743], [-5.719, 7.783, -12.798], [-2.595, 4.914, -12.718], [-0.484, 6.691, -12.602], [-6.789, 12.823, -12.647], [-8.578, 10.857, -12.513], [-3.506, 7.349, -11.818], [-0.466, 4.021, -11.746], [-6.204, 10.028, -11.861], [1.796, 5.87, -11.766], [-4.65, 11.902, -11.62], [-1.414, 8.731, -11.616], [-9.634, 13.16, -11.459], [-11.496, 11.489, -11.578], [-3.78, 9.31, -10.483], [-7.495, 13.367, -10.436], [-0.154, 5.871, -10.362], [-0.033, 2.21, -10.292], [-7.783, 9.614, -10.141], [-3.938, 5.896, -10.036], [-5.736, 9.628, -9.023], [-9.602, 13.481, -8.988], [1.886, 5.818, -8.899], [-2.037, 9.744, -8.825], [-1.971, 5.801, -8.826], [-5.82, 13.566, -8.815], [1.96, 3.834, -7.606], [-5.777, 11.558, -7.572], [-5.838, 7.799, -7.494], [-9.683, 11.643, -7.504], [-1.954, 7.762, -7.504], [-1.926, 3.852, -7.503], [-3.894, 11.619, -6.147], [-7.712, 11.595, -6.173], [-3.882, 3.877, -6.147], [-3.888, 7.735, -6.148], [-0.01, 0.01, -6.157], [0.032, 3.856, -6.169], [-7.738, 9.673, -4.788], [-7.738, 13.542, -4.788], [-3.869, 5.804, -4.788], [-3.869, 9.673, -4.788], [0.0, 1.935, -4.788], [0.0, 5.804, -4.788], [-1.935, 9.673, -3.42], [-5.804, 9.673, -3.42], [1.935, 5.804, -3.42], [-1.935, 5.804, -3.42], [-5.804, 13.542, -3.42], [-9.673, 13.542, -3.42], [-5.804, 7.738, -2.052], [-5.804, 11.608, -2.052], [-1.935, 3.869, -2.052], [-1.935, 7.738, -2.052], [-9.673, 11.608, -2.052], [1.935, 3.869, -2.052], [-3.869, 3.869, -0.684], [-3.869, 7.738, -0.684], [0.0, 0.0, -0.684], [0.0, 3.869, -0.684], [-7.738, 7.738, -0.684], [-7.738, 11.608, -0.684], [-3.869, 5.804, 0.684], [-3.869, 9.673, 0.684], [0.0, 1.935, 0.684], [0.0, 5.804, 0.684], [-7.738, 9.673, 0.684], [-7.738, 13.542, 0.684], [1.935, 5.804, 2.052], [-1.935, 5.804, 2.052], [-5.804, 13.542, 2.052], [1.935, 1.935, 2.052], [-5.804, 5.804, 2.052], [-5.804, 9.673, 2.052], [-1.935, 3.869, 3.42], [-1.935, 7.738, 3.42], [-9.673, 11.608, 3.42], [1.935, 3.869, 3.42], [-5.804, 7.738, 3.42], [-5.804, 11.608, 3.42], [0.0, 0.0, 4.788], [0.0, 3.869, 4.788], [-7.738, 7.738, 4.788], [-7.738, 11.608, 4.788], [-3.869, 3.869, 4.788], [-3.869, 7.738, 4.788], [-0.002, 1.957, 6.127], [0.036, 5.805, 6.164], [-7.668, 9.636, 6.208], [-7.78, 13.548, 6.129], [-3.894, 5.798, 6.179], [-3.88, 9.672, 6.136], [-5.832, 13.491, 7.412], [-1.91, 5.789, 7.497], [1.944, 2.341, 7.536], [-1.99, 9.656, 7.547], [1.953, 5.603, 7.584], [-5.701, 9.482, 7.628], [-9.912, 11.722, 8.537], [-5.793, 11.524, 8.777], [-2.125, 7.707, 8.816], [-1.819, 3.854, 8.855], [-5.554, 7.566, 9.192], [1.963, 3.973, 9.456], [0.005, 2.266, 9.576], [-8.011, 11.242, 9.689], [-7.457, 14.902, 10.416], [1.064, 6.217, 10.462], [-5.093, 5.219, 10.454], [-8.293, 8.362, 10.552], [-3.635, 7.312, 10.594], [-9.409, 12.956, 10.801], [-0.701, 4.3, 10.919], [-6.473, 10.079, 11.038], [-6.268, 7.304, 11.469], [-1.425, 6.513, 11.705], [-4.138, 9.477, 11.637], [-0.591, 1.502, 11.822], [1.527, 3.612, 11.821], [-9.239, 10.31, 11.862], [-7.063, 12.395, 11.863], [-3.356, 4.436, 11.936], [-2.205, 8.557, 12.856], [-4.999, 11.476, 12.955], [-8.068, 14.33, 12.96], [0.631, 5.627, 13.011], [-4.358, 6.41, 13.213], [-10.196, 12.213, 13.237], [-7.202, 9.322, 13.277], [-1.457, 3.476, 13.291], [-4.853, 8.752, 13.874], [0.873, 2.928, 13.996], [-2.0, 5.901, 14.001], [-7.784, 11.676, 14.026], [-1.044, 1.027, 14.7], [-3.918, 3.959, 14.69], [-6.758, 6.859, 14.637], [-9.697, 9.743, 14.685], [0.471, 5.455, 15.502], [-2.394, 8.36, 15.419], [-5.268, 11.254, 15.47], [-8.21, 14.14, 15.477], [-1.262, 3.713, 15.727], [-4.134, 6.626, 15.683], [-7.008, 9.518, 15.698], [-9.956, 12.405, 15.684], [1.444, 3.504, 16.766], [-1.458, 6.421, 16.776], [-4.321, 9.306, 16.724], [-7.22, 12.207, 16.77], [-0.286, 1.766, 16.96], [-3.195, 4.688, 16.992], [-6.066, 7.573, 16.978], [-8.958, 10.475, 16.963], [1.204, 6.184, 17.761], [-1.685, 9.074, 17.737], [-4.554, 11.964, 17.74], [-7.471, 14.879, 17.728], [-0.733, 4.251, 18.478], [-3.623, 7.142, 18.48], [-6.488, 10.02, 18.472], [-9.402, 12.945, 18.428], [1.667, 3.729, 19.205], [-1.254, 6.632, 19.235], [-4.127, 9.508, 19.209], [-7.008, 12.405, 19.207], [-0.476, 1.602, 19.414], [-3.391, 4.499, 19.468], [-6.265, 7.364, 19.469], [-9.144, 10.263, 19.417], [0.684, 5.658, 20.514], [-2.208, 8.557, 20.555], [-5.079, 11.439, 20.534], [-7.997, 14.346, 20.472], [-1.458, 3.526, 20.76], [-4.341, 6.423, 20.793], [-7.215, 9.296, 20.766], [-10.138, 12.208, 20.641], [0.925, 2.985, 21.447], [-1.971, 5.906, 21.521], [-4.846, 8.795, 21.531], [-7.753, 11.661, 21.452], [-1.017, 1.08, 22.16], [-3.913, 3.976, 22.255], [-6.786, 6.836, 22.269], [-9.669, 9.724, 22.196], [0.47, 5.5, 22.983], [-2.4, 8.362, 23.059], [-5.271, 11.211, 23.009], [-8.207, 14.135, 22.9], [-1.257, 3.755, 23.224], [-4.145, 6.624, 23.279], [-7.02, 9.473, 23.246], [-9.946, 12.389, 23.054], [1.457, 3.536, 24.142], [-1.437, 6.438, 24.329], [-4.312, 9.322, 24.368], [-7.236, 12.187, 24.182], [-0.269, 1.789, 24.413], [-3.177, 4.691, 24.558], [-6.075, 7.568, 24.579], [-8.958, 10.45, 24.493], [1.25, 6.183, 25.288], [-1.63, 9.076, 25.404], [-4.621, 11.977, 25.345], [-7.449, 14.892, 25.124]]}}, {"contact_face": "(100)", "contact_strains_percent": [2.1, -3.5], "area_angstrom2": 59.9, "formula": "Al31Ge16P32Rh39", "electron_barrier_eV": 0.81, "hole_barrier_eV": 1.45, "interface_energy_J_per_m2": 0.77, "rough_electron_barriers_at_the_semiconductors_upper_and_lower_faces_from_the_field_in_its_middle_eV": [1.24, 0.38], "depth_of_the_deepest_atom_whose_bonding_differs_from_the_bulks_angstrom": 5.5, "k_mesh": [4, 4, 1], "largest_force_eV_per_angstrom": 0.077, "relaxation_settled": true, "thickest_mixed_layer_angstrom": 1.7, "contact_atoms": 55, "contact_atoms_over_3.6_angstrom_from_the_semiconductors": 27, "structure_from_the_learned_potential": {"lattice_angstrom": [[7.738, 0.0, 0.0], [0.0, 7.738, 0.0], [2.76, -1.935, 33.614]], "species": ["Rh", "Rh", "Rh", "Rh", "Rh", "Rh", "Ge", "Ge", "Ge", "Ge", "Rh", "Rh", "Rh", "Rh", "Rh", "Rh", "P", "P", "P", "P", "Rh", "Al", "Al", "Rh", "Al", "Al", "P", "P", "P", "P", "Al", "Al", "Al", "Al", "P", "P", "P", "P", "Al", "Al", "Al", "Al", "P", "P", "P", "P", "Al", "Al", "Al", "Al", "P", "P", "P", "P", "Al", "Al", "Al", "Al", "P", "P", "P", "P", "Al", "Al", "Al", "Al", "P", "P", "P", "P", "Al", "Al", "Al", "Al", "P", "P", "P", "Rh", "P", "Al", "Al", "Al", "Rh", "Rh", "Rh", "Rh", "Rh", "Rh", "Ge", "Ge", "Ge", "Ge", "Rh", "Rh", "Rh", "Rh", "Rh", "Rh", "Rh", "Rh", "Ge", "Ge", "Ge", "Ge", "Rh", "Rh", "Rh", "Rh", "Rh", "Rh", "Rh", "Rh", "Ge", "Ge", "Ge", "Ge", "Rh", "Rh"], "cartesian_positions_angstrom": [[6.153, 7.747, -14.449], [6.154, 3.865, -14.456], [3.305, 5.826, -13.997], [3.317, 1.914, -13.995], [0.278, 1.954, -13.474], [0.27, 5.791, -13.472], [5.604, 1.92, -12.973], [5.595, 5.822, -12.991], [1.875, 3.87, -12.991], [1.808, 7.742, -12.875], [4.361, 3.871, -11.956], [4.176, 7.741, -11.84], [7.198, 7.749, -11.674], [7.362, 3.872, -11.554], [2.083, 5.693, -11.382], [2.082, 2.048, -11.376], [4.183, 1.936, -10.519], [4.181, 5.809, -10.523], [-0.046, 5.877, -10.471], [7.69, 1.871, -10.45], [3.894, -0.005, -8.969], [2.017, 5.821, -8.928], [2.019, 1.935, -8.924], [7.675, 7.706, -8.868], [5.865, 5.783, -8.843], [5.872, 1.976, -8.84], [1.944, 7.754, -7.524], [5.753, 7.762, -7.442], [1.953, 3.878, -7.576], [5.818, 3.881, -7.494], [3.863, 3.87, -6.159], [3.834, -0.002, -6.1], [0.031, 3.871, -6.16], [-0.007, -0.002, -6.121], [3.869, 5.804, -4.788], [3.869, 1.935, -4.788], [0.0, 5.804, -4.788], [0.0, 1.935, -4.788], [5.804, 1.935, -3.42], [5.804, 5.804, -3.42], [1.935, 1.935, -3.42], [1.935, 5.804, -3.42], [5.804, 3.869, -2.052], [5.804, 0.0, -2.052], [1.935, 3.869, -2.052], [1.935, 0.0, -2.052], [0.0, 0.0, -0.684], [0.0, 3.869, -0.684], [3.869, 0.0, -0.684], [3.869, 3.869, -0.684], [0.0, 1.935, 0.684], [0.0, 5.804, 0.684], [3.869, 1.935, 0.684], [3.869, 5.804, 0.684], [1.935, 5.804, 2.052], [1.935, 1.935, 2.052], [5.804, 5.804, 2.052], [5.804, 1.935, 2.052], [1.935, 0.0, 3.42], [1.935, 3.869, 3.42], [5.804, 0.0, 3.42], [5.804, 3.869, 3.42], [3.869, 3.869, 4.788], [3.869, 0.0, 4.788], [7.738, 3.869, 4.788], [7.738, 0.0, 4.788], [3.817, 5.812, 6.11], [3.814, 1.926, 6.114], [7.792, 5.784, 6.22], [7.793, 1.955, 6.222], [5.761, 1.986, 7.426], [5.762, 5.751, 7.426], [1.987, 5.577, 7.669], [1.986, 2.171, 7.678], [5.531, -0.002, 8.753], [5.346, 3.869, 8.8], [2.148, 7.732, 8.919], [2.959, 3.877, 9.285], [0.631, 3.879, 9.564], [7.599, -0.003, 9.742], [3.952, 5.986, 10.161], [3.948, 1.759, 10.168], [1.44, 1.809, 10.355], [1.448, 5.936, 10.385], [5.194, 3.866, 11.085], [5.326, 0.001, 11.135], [0.246, 3.868, 11.818], [0.263, 0.006, 12.11], [2.692, 3.871, 12.146], [2.689, -0.002, 12.217], [6.555, 1.964, 12.37], [6.565, 5.78, 12.383], [4.031, 1.932, 12.774], [4.037, 5.804, 12.772], [1.344, 5.733, 13.587], [1.343, 2.009, 13.592], [5.884, 3.867, 13.843], [5.835, 0.005, 13.882], [3.067, 0.004, 14.68], [3.12, 3.867, 14.676], [0.564, 0.005, 14.888], [0.56, 3.869, 14.959], [4.453, 5.816, 15.284], [4.456, 1.925, 15.296], [6.941, 5.817, 15.523], [6.936, 1.924, 15.538], [2.028, 5.798, 16.359], [2.017, 1.945, 16.36], [5.222, -0.012, 16.669], [5.226, 3.883, 16.648], [0.247, -0.004, 17.356], [0.237, 3.875, 17.39], [2.74, -0.0, 17.727], [2.749, 3.875, 17.725], [6.613, 5.811, 18.011], [6.633, 1.931, 18.032], [4.158, 5.803, 18.348], [4.167, 1.938, 18.28]]}, "structure_relaxed_in_r2scan": {"lattice_angstrom": [[7.738, 0.0, 0.0], [0.0, 7.738, 0.0], [2.759, -1.942, 33.619]], "species": ["Rh", "Rh", "Rh", "Rh", "Rh", "Rh", "Ge", "Ge", "Ge", "Ge", "Rh", "Rh", "Rh", "Rh", "Rh", "Rh", "P", "P", "P", "P", "Rh", "Al", "Al", "Rh", "Al", "Al", "P", "P", "P", "P", "Al", "Al", "Al", "Al", "P", "P", "P", "P", "Al", "Al", "Al", "Al", "P", "P", "P", "P", "Al", "Al", "Al", "Al", "P", "P", "P", "P", "Al", "Al", "Al", "Al", "P", "P", "P", "P", "Al", "Al", "Al", "Al", "P", "P", "P", "P", "Al", "Al", "Al", "Al", "P", "P", "P", "Rh", "P", "Al", "Al", "Al", "Rh", "Rh", "Rh", "Rh", "Rh", "Rh", "Ge", "Ge", "Ge", "Ge", "Rh", "Rh", "Rh", "Rh", "Rh", "Rh", "Rh", "Rh", "Ge", "Ge", "Ge", "Ge", "Rh", "Rh", "Rh", "Rh", "Rh", "Rh", "Rh", "Rh", "Ge", "Ge", "Ge", "Ge", "Rh", "Rh"], "cartesian_positions_angstrom": [[6.229, 7.755, -14.491], [6.16, 3.868, -14.424], [3.292, 5.841, -13.968], [3.301, 1.909, -13.965], [0.269, 1.949, -13.459], [0.258, 5.803, -13.471], [5.585, 1.891, -13.044], [5.579, 5.862, -13.065], [1.841, 3.876, -13.046], [1.76, 7.744, -12.834], [4.413, 3.878, -11.968], [4.086, 7.742, -11.79], [7.098, 7.748, -11.702], [7.351, 3.876, -11.515], [2.097, 5.598, -11.375], [2.105, 2.157, -11.367], [4.188, 1.931, -10.533], [4.182, 5.815, -10.536], [-0.029, 5.908, -10.51], [7.718, 1.843, -10.502], [3.94, -0.03, -8.9], [2.008, 5.813, -8.942], [2.017, 1.934, -8.94], [7.628, 7.722, -8.873], [5.889, 5.793, -8.851], [5.898, 1.975, -8.864], [1.93, 7.746, -7.592], [5.774, 7.776, -7.415], [1.957, 3.874, -7.572], [5.823, 3.881, -7.504], [3.869, 3.87, -6.164], [3.824, -0.002, -6.122], [0.034, 3.87, -6.164], [0.006, -0.002, -6.128], [3.869, 5.804, -4.788], [3.869, 1.935, -4.788], [0.0, 5.804, -4.788], [0.0, 1.935, -4.788], [5.804, 1.935, -3.42], [5.804, 5.804, -3.42], [1.935, 1.935, -3.42], [1.935, 5.804, -3.42], [5.804, 3.869, -2.052], [5.804, 0.0, -2.052], [1.935, 3.869, -2.052], [1.935, 0.0, -2.052], [0.0, 0.0, -0.684], [0.0, 3.869, -0.684], [3.869, 0.0, -0.684], [3.869, 3.869, -0.684], [0.0, 1.935, 0.684], [0.0, 5.804, 0.684], [3.869, 1.935, 0.684], [3.869, 5.804, 0.684], [1.935, 5.804, 2.052], [1.935, 1.935, 2.052], [5.804, 5.804, 2.052], [5.804, 1.935, 2.052], [1.935, 0.0, 3.42], [1.935, 3.869, 3.42], [5.804, 0.0, 3.42], [5.804, 3.869, 3.42], [3.869, 3.869, 4.788], [3.869, 0.0, 4.788], [7.738, 3.869, 4.788], [7.738, 0.0, 4.788], [3.846, 5.811, 6.095], [3.842, 1.926, 6.096], [7.81, 5.782, 6.227], [7.809, 1.956, 6.227], [5.769, 1.989, 7.439], [5.771, 5.743, 7.44], [2.05, 5.558, 7.659], [2.047, 2.18, 7.663], [5.32, -0.003, 8.777], [5.352, 3.866, 8.827], [1.715, 7.734, 8.798], [2.957, 3.872, 9.268], [0.642, 3.869, 9.609], [7.386, -0.008, 9.838], [3.991, 5.916, 10.18], [3.999, 1.833, 10.196], [1.498, 1.762, 10.378], [1.494, 5.974, 10.389], [5.117, 3.879, 11.134], [5.227, -0.003, 11.198], [0.237, 3.866, 11.836], [0.239, 0.006, 12.155], [2.677, 3.872, 12.129], [2.7, 0.0, 12.15], [6.488, 1.965, 12.293], [6.504, 5.777, 12.325], [3.998, 1.938, 12.856], [4.0, 5.802, 12.854], [1.344, 5.723, 13.607], [1.342, 2.021, 13.605], [5.903, 3.864, 13.848], [5.842, 0.013, 13.911], [3.032, 0.008, 14.642], [3.121, 3.862, 14.683], [0.536, 0.012, 14.908], [0.564, 3.866, 14.992], [4.424, 5.83, 15.327], [4.425, 1.91, 15.352], [6.911, 5.807, 15.552], [6.894, 1.94, 15.594], [2.03, 5.804, 16.344], [2.015, 1.935, 16.355], [5.225, -0.024, 16.692], [5.225, 3.896, 16.656], [0.25, 0.001, 17.375], [0.239, 3.87, 17.419], [2.732, -0.008, 17.742], [2.747, 3.88, 17.721], [6.612, 5.81, 18.045], [6.63, 1.927, 18.081], [4.161, 5.801, 18.365], [4.158, 1.94, 18.26]]}}, {"contact_face": "(001)", "contact_strains_percent": [5.7, -3.5], "area_angstrom2": 89.8, "formula": "Al61Ge40P54Rh81", "electron_barrier_eV": 0.78, "hole_barrier_eV": 1.47, "interface_energy_J_per_m2": 0.62, "rough_electron_barriers_at_the_semiconductors_upper_and_lower_faces_from_the_field_in_its_middle_eV": [0.9, 0.67], "k_mesh": [4, 2, 1], "largest_force_eV_per_angstrom": 0.08, "relaxation_settled": true, "thickest_mixed_layer_angstrom": 1.2, "contact_atoms": 121, "contact_atoms_over_3.6_angstrom_from_the_semiconductors": 84, "structure_from_the_learned_potential": {"lattice_angstrom": [[7.738, 0.0, 0.0], [0.0, 11.608, 0.0], [2.444, 2.753, 45.092]], "species": ["Rh", "Rh", "Rh", "Rh", "Ge", "Ge", "Ge", "Ge", "Rh", "Rh", "Rh", "Rh", "Rh", "Ge", "Rh", "Ge", "Rh", "Ge", "Rh", "Ge", "Rh", "Rh", "Rh", "Rh", "Al", "Al", "Al", "Al", "Al", "Al", "Rh", "Al", "P", "P", "P", "P", "P", "P", "Al", "Al", "Al", "Al", "Al", "Al", "P", "P", "P", "P", "P", "P", "Al", "Al", "Al", "Al", "Al", "Al", "P", "P", "P", "P", "P", "P", "Al", "Al", "Al", "Al", "Al", "Al", "P", "P", "P", "P", "P", "P", "Al", "Al", "Al", "Al", "Al", "Al", "P", "P", "P", "P", "P", "P", "Al", "Al", "Al", "Al", "Al", "Al", "P", "P", "P", "P", "P", "P", "Al", "Al", "Al", "Al", "Al", "Al", "P", "P", "P", "P", "P", "P", "Al", "Al", "Al", "Al", "Al", "Al", "P", "P", "P", "P", "P", "P", "Al", "Al", "Al", "Al", "Al", "Al", "P", "P", "P", "P", "P", "P", "Rh", "Al", "Al", "Al", "Al", "Rh", "Al", "Al", "Rh", "Rh", "Ge", "Ge", "Rh", "Ge", "Rh", "Ge", "Rh", "Rh", "Rh", "Rh", "Rh", "Rh", "Ge", "Ge", "Ge", "Ge", "Rh", "Rh", "Rh", "Rh", "Rh", "Rh", "Rh", "Rh", "Ge", "Ge", "Ge", "Ge", "Rh", "Rh", "Rh", "Rh", "Rh", "Rh", "Rh", "Rh", "Ge", "Ge", "Ge", "Ge", "Rh", "Rh", "Rh", "Rh", "Rh", "Rh", "Rh", "Rh", "Ge", "Ge", "Ge", "Ge", "Rh", "Rh", "Rh", "Rh", "Rh", "Rh", "Rh", "Rh", "Ge", "Ge", "Ge", "Ge", "Rh", "Rh", "Rh", "Rh", "Rh", "Rh", "Rh", "Rh", "Ge", "Ge", "Ge", "Ge", "Rh", "Rh", "Rh", "Rh", "Rh", "Rh", "Rh", "Rh", "Ge", "Ge", "Ge", "Ge", "Rh", "Rh", "Rh", "Rh"], "cartesian_positions_angstrom": [[1.467, 6.719, -15.892], [5.337, 0.96, -15.831], [1.45, 0.974, -15.806], [5.328, 6.706, -15.807], [3.408, 11.052, -15.267], [7.258, 11.044, -15.249], [3.407, 5.281, -15.211], [7.267, 5.318, -15.179], [3.361, 2.869, -14.904], [7.268, 2.926, -14.853], [3.454, 8.547, -14.851], [7.178, 8.571, -14.856], [1.49, 10.344, -13.788], [5.296, 2.192, -13.738], [5.271, 10.297, -13.726], [1.433, 7.83, -13.754], [1.507, 4.615, -13.692], [1.445, 2.157, -13.6], [5.272, 4.68, -13.575], [5.317, 7.634, -13.464], [7.212, 0.606, -12.965], [3.285, 0.645, -12.829], [7.356, 6.568, -12.694], [3.237, 6.765, -12.53], [7.261, 9.553, -12.489], [3.423, 9.384, -12.351], [7.371, 4.004, -12.09], [3.349, 4.154, -11.987], [1.308, 11.503, -11.561], [5.155, 11.381, -11.497], [5.408, 2.16, -11.328], [1.299, 7.464, -11.108], [3.168, 2.041, -10.862], [7.676, 1.917, -10.683], [7.53, 5.744, -10.366], [3.587, 5.904, -10.347], [0.381, 9.562, -10.191], [4.144, 9.763, -10.094], [5.598, 5.863, -9.02], [1.734, 1.945, -9.012], [5.81, 1.924, -8.958], [1.77, 5.75, -8.896], [6.067, 9.576, -8.82], [2.227, 9.718, -8.72], [5.72, 3.889, -7.616], [1.838, 3.827, -7.561], [5.882, 0.002, -7.565], [1.959, 0.093, -7.512], [1.968, 7.704, -7.49], [5.848, 7.671, -7.484], [3.926, 0.018, -6.162], [3.822, 3.859, -6.178], [3.899, 7.728, -6.132], [0.027, 0.014, -6.132], [-0.091, 3.87, -6.169], [0.035, 7.729, -6.127], [3.869, 1.935, -4.788], [3.869, 5.804, -4.788], [3.869, 9.673, -4.788], [0.0, 1.935, -4.788], [0.0, 5.804, -4.788], [0.0, 9.673, -4.788], [5.804, 9.673, -3.42], [5.804, 1.935, -3.42], [5.804, 5.804, -3.42], [1.935, 9.673, -3.42], [1.935, 1.935, -3.42], [1.935, 5.804, -3.42], [5.804, 11.608, -2.052], [5.804, 3.869, -2.052], [5.804, 7.738, -2.052], [1.935, 11.608, -2.052], [1.935, 3.869, -2.052], [1.935, 7.738, -2.052], [0.0, 7.738, -0.684], [0.0, 0.0, -0.684], [0.0, 3.869, -0.684], [3.869, 7.738, -0.684], [3.869, 0.0, -0.684], [3.869, 3.869, -0.684], [0.0, 9.673, 0.684], [0.0, 1.935, 0.684], [0.0, 5.804, 0.684], [3.869, 9.673, 0.684], [3.869, 1.935, 0.684], [3.869, 5.804, 0.684], [1.935, 5.804, 2.052], [1.935, 9.673, 2.052], [1.935, 1.935, 2.052], [5.804, 5.804, 2.052], [5.804, 9.673, 2.052], [5.804, 1.935, 2.052], [1.935, 7.738, 3.42], [1.935, 11.608, 3.42], [1.935, 3.869, 3.42], [5.804, 7.738, 3.42], [5.804, 11.608, 3.42], [5.804, 3.869, 3.42], [3.869, 3.869, 4.788], [3.869, 7.738, 4.788], [3.869, 0.0, 4.788], [7.738, 3.869, 4.788], [7.738, 7.738, 4.788], [7.738, 0.0, 4.788], [3.861, 5.811, 6.161], [3.87, 9.667, 6.164], [3.868, 1.927, 6.153], [7.736, 5.814, 6.151], [7.742, 9.679, 6.176], [7.744, 1.924, 6.156], [5.805, 1.911, 7.51], [5.804, 5.823, 7.512], [1.94, 1.917, 7.527], [1.922, 5.804, 7.528], [5.799, 9.665, 7.539], [1.946, 9.689, 7.549], [5.818, 3.868, 8.821], [1.905, 3.856, 8.871], [5.808, 11.594, 8.913], [1.908, 7.746, 8.923], [5.801, 7.738, 8.941], [1.992, 0.007, 8.951], [3.888, 3.961, 10.152], [7.702, 3.813, 10.254], [0.019, 11.586, 10.266], [3.842, 7.772, 10.282], [7.735, 7.676, 10.326], [3.929, 0.098, 10.361], [3.775, 5.82, 11.609], [7.573, 1.88, 11.591], [7.697, 5.712, 11.655], [3.941, 2.158, 11.684], [3.89, 9.701, 11.706], [0.014, 9.627, 11.702], [1.86, 2.326, 12.665], [1.882, 4.909, 12.834], [5.71, 5.426, 12.893], [1.951, 10.225, 12.992], [5.826, 10.187, 13.024], [4.109, 3.57, 13.677], [7.7, 0.871, 13.723], [3.926, 0.935, 13.748], [0.032, 9.55, 14.357], [3.881, 9.541, 14.365], [1.971, 7.867, 14.797], [5.83, 7.86, 14.827], [1.967, 0.059, 14.943], [1.933, 2.799, 14.998], [5.811, 0.03, 14.999], [5.881, 2.704, 15.026], [2.015, 5.378, 15.229], [5.818, 5.363, 15.263], [0.047, 1.698, 16.129], [3.876, 1.764, 16.154], [0.044, 7.33, 16.159], [3.89, 7.355, 16.191], [0.039, 10.825, 16.506], [3.883, 10.856, 16.506], [0.055, 4.969, 16.671], [3.91, 4.964, 16.696], [1.964, 9.288, 16.974], [5.839, 9.273, 16.989], [1.948, 3.439, 17.326], [5.869, 3.431, 17.336], [5.838, 6.278, 18.041], [5.834, 0.545, 17.904], [1.973, 6.272, 18.053], [1.957, 0.541, 17.899], [0.034, 7.882, 18.536], [0.03, 1.98, 18.665], [3.903, 7.889, 18.556], [3.901, 1.968, 18.667], [0.034, 4.462, 19.066], [0.03, 10.332, 18.89], [3.906, 4.435, 19.058], [3.901, 10.336, 18.883], [5.841, 8.53, 19.895], [5.836, 2.653, 20.023], [1.962, 8.534, 19.891], [1.966, 2.654, 20.018], [5.834, 5.169, 20.339], [5.835, 10.992, 20.239], [1.974, 5.163, 20.344], [1.966, 10.994, 20.237], [0.034, 6.738, 20.872], [0.03, 0.841, 20.938], [3.9, 6.736, 20.87], [3.899, 0.84, 20.938], [0.032, 3.763, 21.808], [0.032, 9.584, 21.705], [3.901, 3.763, 21.811], [3.901, 9.584, 21.698], [5.837, 8.088, 22.327], [5.834, 2.246, 22.422], [1.966, 8.088, 22.324], [1.967, 2.246, 22.42], [5.838, 5.629, 22.704], [5.839, 11.368, 22.688], [1.968, 5.629, 22.709], [1.966, 11.367, 22.688], [0.032, 7.412, 23.701], [0.031, 1.548, 23.73], [3.9, 7.417, 23.698], [3.9, 1.542, 23.733], [0.033, 4.939, 24.055], [0.033, 10.689, 24.039], [3.903, 4.943, 24.056], [3.902, 10.683, 24.023], [5.839, 9.202, 24.659], [5.836, 3.405, 24.66], [1.964, 9.201, 24.662], [1.968, 3.402, 24.661], [5.833, 6.299, 25.492], [5.841, 0.482, 25.507], [1.97, 6.298, 25.501], [1.961, 0.482, 25.503], [0.037, 7.797, 26.123], [0.03, 2.017, 26.132], [3.898, 7.813, 26.119], [3.902, 2.003, 26.131], [0.038, 4.493, 26.465], [0.032, 10.278, 26.468], [3.896, 4.487, 26.464], [3.902, 10.286, 26.446], [5.844, 8.483, 27.446], [5.828, 2.695, 27.453], [1.959, 8.495, 27.457], [1.972, 2.682, 27.457], [5.834, 5.174, 27.782], [5.836, 10.964, 27.777], [1.969, 5.162, 27.813], [1.966, 10.976, 27.769], [0.034, 6.689, 28.439], [0.021, 0.876, 28.44], [3.891, 6.693, 28.412], [3.903, 0.852, 28.449]]}, "structure_relaxed_in_r2scan": {"lattice_angstrom": [[7.738, 0.0, 0.0], [0.0, 11.608, 0.0], [2.437, 2.744, 45.102]], "species": ["Rh", "Rh", "Rh", "Rh", "Ge", "Ge", "Ge", "Ge", "Rh", "Rh", "Rh", "Rh", "Rh", "Ge", "Rh", "Ge", "Rh", "Ge", "Rh", "Ge", "Rh", "Rh", "Rh", "Rh", "Al", "Al", "Al", "Al", "Al", "Al", "Rh", "Al", "P", "P", "P", "P", "P", "P", "Al", "Al", "Al", "Al", "Al", "Al", "P", "P", "P", "P", "P", "P", "Al", "Al", "Al", "Al", "Al", "Al", "P", "P", "P", "P", "P", "P", "Al", "Al", "Al", "Al", "Al", "Al", "P", "P", "P", "P", "P", "P", "Al", "Al", "Al", "Al", "Al", "Al", "P", "P", "P", "P", "P", "P", "Al", "Al", "Al", "Al", "Al", "Al", "P", "P", "P", "P", "P", "P", "Al", "Al", "Al", "Al", "Al", "Al", "P", "P", "P", "P", "P", "P", "Al", "Al", "Al", "Al", "Al", "Al", "P", "P", "P", "P", "P", "P", "Al", "Al", "Al", "Al", "Al", "Al", "P", "P", "P", "P", "P", "P", "Rh", "Al", "Al", "Al", "Al", "Rh", "Al", "Al", "Rh", "Rh", "Ge", "Ge", "Rh", "Ge", "Rh", "Ge", "Rh", "Rh", "Rh", "Rh", "Rh", "Rh", "Ge", "Ge", "Ge", "Ge", "Rh", "Rh", "Rh", "Rh", "Rh", "Rh", "Rh", "Rh", "Ge", "Ge", "Ge", "Ge", "Rh", "Rh", "Rh", "Rh", "Rh", "Rh", "Rh", "Rh", "Ge", "Ge", "Ge", "Ge", "Rh", "Rh", "Rh", "Rh", "Rh", "Rh", "Rh", "Rh", "Ge", "Ge", "Ge", "Ge", "Rh", "Rh", "Rh", "Rh", "Rh", "Rh", "Rh", "Rh", "Ge", "Ge", "Ge", "Ge", "Rh", "Rh", "Rh", "Rh", "Rh", "Rh", "Rh", "Rh", "Ge", "Ge", "Ge", "Ge", "Rh", "Rh", "Rh", "Rh", "Rh", "Rh", "Rh", "Rh", "Ge", "Ge", "Ge", "Ge", "Rh", "Rh", "Rh", "Rh"], "cartesian_positions_angstrom": [[1.471, 6.753, -15.902], [5.347, 0.98, -15.842], [1.463, 0.979, -15.822], [5.34, 6.757, -15.821], [3.417, 11.07, -15.238], [7.261, 11.062, -15.216], [3.419, 5.283, -15.224], [7.27, 5.321, -15.17], [3.374, 2.855, -14.931], [7.278, 2.905, -14.861], [3.436, 8.549, -14.862], [7.21, 8.575, -14.862], [1.496, 10.313, -13.765], [5.298, 2.214, -13.728], [5.278, 10.254, -13.707], [1.439, 7.788, -13.738], [1.531, 4.608, -13.732], [1.462, 2.164, -13.596], [5.261, 4.687, -13.609], [5.327, 7.63, -13.474], [7.207, 0.584, -12.952], [3.305, 0.631, -12.874], [7.348, 6.537, -12.738], [3.262, 6.755, -12.552], [7.272, 9.55, -12.487], [3.424, 9.352, -12.35], [7.392, 4.006, -12.1], [3.36, 4.162, -11.974], [1.333, 11.522, -11.561], [5.136, 11.379, -11.497], [5.435, 2.134, -11.32], [1.302, 7.448, -11.117], [3.201, 2.05, -10.86], [7.686, 1.948, -10.707], [7.521, 5.759, -10.372], [3.573, 5.919, -10.337], [0.373, 9.561, -10.191], [4.138, 9.742, -10.092], [5.59, 5.879, -9.018], [1.725, 1.951, -9.047], [5.816, 1.943, -8.966], [1.756, 5.745, -8.892], [6.067, 9.581, -8.811], [2.23, 9.718, -8.711], [5.711, 3.899, -7.611], [1.827, 3.818, -7.562], [5.877, 0.008, -7.564], [1.955, 0.098, -7.522], [1.959, 7.703, -7.49], [5.846, 7.677, -7.481], [3.918, 0.018, -6.174], [3.813, 3.86, -6.19], [3.894, 7.728, -6.139], [0.028, 0.013, -6.144], [-0.099, 3.871, -6.179], [0.034, 7.731, -6.129], [3.869, 1.935, -4.788], [3.869, 5.804, -4.788], [3.869, 9.673, -4.788], [0.0, 1.935, -4.788], [0.0, 5.804, -4.788], [0.0, 9.673, -4.788], [5.804, 9.673, -3.42], [5.804, 1.935, -3.42], [5.804, 5.804, -3.42], [1.935, 9.673, -3.42], [1.935, 1.935, -3.42], [1.935, 5.804, -3.42], [5.804, 11.608, -2.052], [5.804, 3.869, -2.052], [5.804, 7.738, -2.052], [1.935, 11.608, -2.052], [1.935, 3.869, -2.052], [1.935, 7.738, -2.052], [0.0, 7.738, -0.684], [0.0, 0.0, -0.684], [0.0, 3.869, -0.684], [3.869, 7.738, -0.684], [3.869, 0.0, -0.684], [3.869, 3.869, -0.684], [0.0, 9.673, 0.684], [0.0, 1.935, 0.684], [0.0, 5.804, 0.684], [3.869, 9.673, 0.684], [3.869, 1.935, 0.684], [3.869, 5.804, 0.684], [1.935, 5.804, 2.052], [1.935, 9.673, 2.052], [1.935, 1.935, 2.052], [5.804, 5.804, 2.052], [5.804, 9.673, 2.052], [5.804, 1.935, 2.052], [1.935, 7.738, 3.42], [1.935, 11.608, 3.42], [1.935, 3.869, 3.42], [5.804, 7.738, 3.42], [5.804, 11.608, 3.42], [5.804, 3.869, 3.42], [3.869, 3.869, 4.788], [3.869, 7.738, 4.788], [3.869, 0.0, 4.788], [7.738, 3.869, 4.788], [7.738, 7.738, 4.788], [7.738, 0.0, 4.788], [3.859, 5.809, 6.158], [3.869, 9.667, 6.16], [3.867, 1.928, 6.148], [7.73, 5.814, 6.147], [7.737, 9.68, 6.17], [7.741, 1.926, 6.148], [5.804, 1.916, 7.509], [5.8, 5.819, 7.518], [1.935, 1.922, 7.519], [1.916, 5.806, 7.524], [5.796, 9.666, 7.543], [1.94, 9.681, 7.54], [5.814, 3.862, 8.832], [1.891, 3.857, 8.86], [5.805, 11.604, 8.91], [1.9, 7.745, 8.908], [5.8, 7.738, 8.93], [1.985, 0.005, 8.922], [3.864, 3.97, 10.14], [7.705, 3.8, 10.264], [0.027, 11.564, 10.251], [3.836, 7.778, 10.261], [7.729, 7.658, 10.321], [3.909, 0.101, 10.34], [3.776, 5.829, 11.568], [7.605, 1.847, 11.585], [7.694, 5.695, 11.657], [3.872, 2.158, 11.668], [3.887, 9.715, 11.672], [0.018, 9.626, 11.681], [1.848, 2.291, 12.731], [1.908, 4.973, 12.86], [5.686, 5.373, 12.879], [1.961, 10.218, 12.979], [5.821, 10.194, 12.994], [4.121, 3.506, 13.674], [7.71, 0.77, 13.731], [3.932, 0.913, 13.782], [0.03, 9.597, 14.295], [3.888, 9.577, 14.313], [1.973, 7.911, 14.809], [5.83, 7.91, 14.826], [1.985, 0.033, 14.984], [1.992, 2.823, 15.036], [5.809, 0.012, 15.018], [5.879, 2.708, 15.051], [2.021, 5.407, 15.251], [5.8, 5.39, 15.259], [0.055, 1.699, 16.114], [3.896, 1.705, 16.206], [0.036, 7.39, 16.152], [3.903, 7.437, 16.2], [0.047, 10.81, 16.512], [3.88, 10.809, 16.516], [0.049, 5.016, 16.671], [3.909, 5.036, 16.717], [1.955, 9.266, 17.062], [5.852, 9.276, 17.061], [1.946, 3.43, 17.334], [5.868, 3.433, 17.338], [5.847, 6.281, 18.037], [5.853, 0.527, 17.897], [1.964, 6.282, 18.052], [1.944, 0.531, 17.907], [0.034, 7.861, 18.548], [0.031, 1.983, 18.649], [3.904, 7.86, 18.582], [3.904, 1.97, 18.675], [0.036, 4.465, 19.073], [0.03, 10.313, 18.906], [3.906, 4.444, 19.063], [3.906, 10.322, 18.894], [5.844, 8.523, 19.918], [5.845, 2.662, 20.027], [1.964, 8.53, 19.916], [1.962, 2.658, 20.026], [5.836, 5.175, 20.344], [5.836, 11.0, 20.254], [1.975, 5.168, 20.348], [1.969, 11.004, 20.251], [0.038, 6.745, 20.914], [0.03, 0.85, 20.947], [3.903, 6.742, 20.919], [3.904, 0.851, 20.95], [0.034, 3.775, 21.795], [0.034, 9.587, 21.708], [3.903, 3.774, 21.798], [3.903, 9.594, 21.697], [5.84, 8.087, 22.341], [5.836, 2.257, 22.422], [1.966, 8.09, 22.34], [1.968, 2.257, 22.421], [5.839, 5.62, 22.716], [5.839, 11.375, 22.705], [1.965, 5.622, 22.716], [1.966, 11.378, 22.703], [0.034, 7.399, 23.721], [0.032, 1.555, 23.732], [3.901, 7.408, 23.71], [3.9, 1.549, 23.732], [0.032, 4.92, 24.072], [0.034, 10.681, 24.043], [3.901, 4.928, 24.072], [3.9, 10.673, 24.029], [5.839, 9.184, 24.689], [5.835, 3.385, 24.691], [1.963, 9.182, 24.694], [1.965, 3.384, 24.695], [5.834, 6.274, 25.494], [5.841, 0.487, 25.488], [1.972, 6.272, 25.504], [1.966, 0.484, 25.489], [0.038, 7.793, 26.136], [0.033, 1.992, 26.145], [3.897, 7.806, 26.127], [3.904, 1.98, 26.142], [0.039, 4.472, 26.473], [0.031, 10.291, 26.458], [3.898, 4.463, 26.466], [3.905, 10.287, 26.441], [5.841, 8.501, 27.452], [5.831, 2.681, 27.476], [1.961, 8.516, 27.465], [1.975, 2.674, 27.481], [5.831, 5.166, 27.79], [5.838, 10.981, 27.785], [1.974, 5.153, 27.828], [1.967, 10.988, 27.778], [0.041, 6.676, 28.43], [0.027, 0.866, 28.481], [3.887, 6.679, 28.392], [3.904, 0.852, 28.473]]}}], "notes_on_the_results": {"notes": ["in 1 of its 3 cells the two crystals have mixed, so the interface isn't abrupt: the barrier there is that of the mixed layer found, and not of the contact's own crystal and face, and the interface energy includes the heat of that reaction, as far as this thin cell and short search let it go", "the search could add or remove atoms at the chemical potentials given, as if from a reservoir, and the interface energy includes what that gained; had the two crystals been their only source, with pure elements left over, the same cells would give 1.15 J/m², or less if those elements reacted in turn"]}, "run_times": ["structure search with the learned potential PET-MAD, 3 runs (118 to 236 atoms): 769 to 1,066 s each on 16 vCPUs (AMD EPYC, Intel Xeon).", "r²SCAN relaxation in our DFT code, 3 runs (118 to 236 atoms): 97 to 418 s each on 16 vCPUs (AMD EPYC, Intel Xeon).", "r²SCAN single point in our DFT code (220 atoms): 700 s on 60 vCPUs (Intel Xeon).", "r²SCAN single point in our DFT code (118 atoms): 172 s on 16 vCPUs (AMD EPYC).", "r²SCAN single point in our DFT code (236 atoms): 145 s on 60 vCPUs (Intel Xeon)."]}